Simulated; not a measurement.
{"formula": "Sr2Ir4Ga3Sn", "space_group": "P-4m2", "property": "electric field gradients and quadrupole couplings", "method": {"name": "r²SCAN", "program": "dft", "known_error": "These runs use's own PAW data, which differ from the ground state's."}, "notes": ["The gradients are for atoms at rest. Vzz is the tensor's principal value of largest size. A coupling is the size of eQVzz/h, for the isotope's tabulated quadrupole moment Q (Stone, IAEA, INDC(NDS)-0833, 2021). A site's number counts its element's sites in the structure's order.", "Spin–orbit coupling is left out, which can move the gradients at and beside Ir and Sn. In our tests it moved some heavy elements' by next to nothing, and Bi's in Bi₂Se₃ by over half."], "caution": "Some of these results are doubtful; see the notes after them.", "values": {"sites": {"Sr": {"Vzz_1e21_V_per_m2": 0.83, "asymmetry": 0.04, "isotope": "87Sr", "quadrupole_coupling_size_MHz": 6.11, "highest_NQR_line_MHz": 1.02}, "Ir1": {"Vzz_1e21_V_per_m2": 24.1, "asymmetry": 0.0, "Vzz_axis": "along c", "isotope": "191Ir", "quadrupole_coupling_size_MHz": 476, "highest_NQR_line_MHz": 238}, "Ir2": {"Vzz_1e21_V_per_m2": 24.0, "asymmetry": 0.0, "Vzz_axis": "along c", "isotope": "191Ir", "quadrupole_coupling_size_MHz": 474, "highest_NQR_line_MHz": 237}, "Ir3": {"Vzz_1e21_V_per_m2": -12.5, "asymmetry": 0.5, "Vzz_axis": "along c (towards a neighbouring Ga)", "isotope": "191Ir", "quadrupole_coupling_size_MHz": 246, "highest_NQR_line_MHz": 128}, "Ga1": {"Vzz_1e21_V_per_m2": -1.22, "asymmetry": 0.0, "isotope": "69Ga", "quadrupole_coupling_size_MHz": 5.05, "highest_NQR_line_MHz": 2.52}, "Ga2": {"Vzz_1e21_V_per_m2": -2.56, "asymmetry": 0.02, "isotope": "69Ga", "quadrupole_coupling_size_MHz": 10.6, "highest_NQR_line_MHz": 5.29}, "Sn": {"Vzz_1e21_V_per_m2": -5.6, "asymmetry": 0.0}}}, "structure": {"cell": {"a": 4.36, "c": 10.42}, "sites": [["Sr", "2g", 0, 0.5, 0.234], ["Ir", "1a", 0, 0, 0], ["Ir", "1b", 0.5, 0.5, 0], ["Ir", "2g", 0, 0.5, 0.636], ["Ga", "1c", 0.5, 0.5, 0.5], ["Ga", "2g", 0, 0.5, 0.881], ["Sn", "1d", 0, 0, 0.5]], "relaxed_in": "r²SCAN", "starting_structure": "a calculated one from the Alexandria database"}, "ground_state": {"method": "r²SCAN", "program": "dft", "energy_above_hull_meV_per_atom": 53, "magnetic_order": "none"}, "notes_on_the_results": {"notes": ["By Löwdin's projections in the DFT code, Ir1's d orbitals hold 8.16 electrons, and dxy + dx²−y² − (dxz + dyz)/2 − dz² is −0.22, with z along the axis of Vzz; Ir2's d orbitals hold 8.15 electrons, and dxy + dx²−y² − (dxz + dyz)/2 − dz² is −0.22, with z along the axis of Vzz; Ir3's d orbitals hold 8.25 electrons, and dxy + dx²−y² − (dxz + dyz)/2 − dz² is +0.04, with z along the axis of Vzz. These counts move charge from anions to cations, so they compare only between sites with like neighbours, and to about 0.03 electron. A positive imbalance makes Vzz more positive, but uneven p orbitals, which aren't counted, often outweigh it.", "The gradient at Ir1, Ir2 and Ir3 is less sure than the known error says.", "At Sr, Ga1, Ga2 and Sn, a coarser mesh of k-points may change the gradient by up to a quarter, or by 0.04 × 10²¹ V/m² where it is small."]}, "run_times": {"this_property": ["r²SCAN single point with electric field gradients (10 atoms, 1,960 k-points): 83 s on 4 vCPUs (Intel Xeon).", "r²SCAN single point with electric field gradients on a coarser k-mesh as a check (10 atoms, 968 k-points): 76 s on 4 vCPUs (Intel Xeon).", "r²SCAN single point (10 atoms, 432 k-points): 59 s on 4 vCPUs (AMD EPYC).", "Together these used 15 vCPU-minutes."]}}